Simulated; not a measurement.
{"material": "amorphous Si₇₄Li₂₀Ca₆ oxide", "nominal_atomic_percent": {"Ca": 2.27, "Li": 7.58, "O": 62.12, "Si": 28.03}, "how_its_cells_were_made": "The learned potential PET-MAD-S 1.6 cooled 6 melts of about 100 atoms (starting temperature 4100 to 4500 K) at 110 to 120 K/ps, with its pressure corrected to DFT's, to 45% of their starting temperature, and then to 300 K in a few ps. VASP, in r²SCAN+rVV10 without spin, then relaxed each glass's atoms and volume at 0 K. Springs kept the hot anions from pairing. So fast a quench leaves more disorder than a real glass has, and the composition may really crystallise or unmix.", "cell": "Number 3 of 6. One cell's values scatter about the glass's.", "atoms_in_the_cell": {"Ca": 3, "Li": 6, "O": 62, "Si": 28}, "structure": {"method": "A learned potential's quench, last relaxed in r²SCAN+rVV10 by our DFT code.", "cubic_cell_side_angstrom": 11.231, "positions_angstrom": {"Ca": [[1.68, 10.77, 1.94], [3.95, 0.07, 9.71], [0.03, 2.07, 7.12]], "Li": [[6.04, 8.39, 10.21], [5.65, 9.82, 1.0], [2.58, 0.64, 5.98], [5.32, 7.5, 1.94], [11.12, 0.9, 10.66], [3.12, 3.03, 7.21]], "O": [[0.72, 0.15, 5.97], [10.48, 3.66, 1.65], [9.08, 5.32, 0.25], [10.79, 4.45, 7.43], [1.15, 8.25, 1.95], [7.44, 9.14, 8.86], [1.83, 2.63, 5.82], [2.89, 8.03, 6.54], [4.06, 5.85, 5.56], [8.5, 8.42, 3.94], [8.71, 1.36, 6.7], [9.2, 6.8, 5.79], [10.93, 7.34, 3.91], [6.56, 5.86, 0.92], [4.59, 4.04, 0.91], [2.62, 1.0, 3.75], [7.58, 7.26, 10.3], [6.65, 6.21, 5.07], [9.69, 8.27, 8.6], [6.29, 0.56, 5.79], [6.05, 10.51, 10.6], [4.41, 2.14, 10.12], [9.38, 1.45, 2.47], [11.12, 8.15, 10.79], [6.45, 2.23, 7.75], [0.2, 6.29, 8.93], [8.16, 4.68, 6.67], [0.83, 1.74, 9.33], [3.62, 8.66, 9.19], [10.85, 10.81, 3.52], [8.75, 10.13, 2.02], [8.48, 11.16, 4.46], [5.24, 1.76, 3.36], [1.43, 5.75, 6.27], [10.41, 9.2, 5.62], [5.7, 10.99, 8.17], [1.76, 3.96, 8.46], [8.9, 3.11, 8.61], [5.52, 3.86, 4.83], [11.1, 3.98, 10.38], [7.64, 2.36, 4.49], [2.81, 10.0, 0.1], [2.94, 3.33, 3.41], [2.28, 3.4, 11.04], [2.34, 7.32, 11.1], [8.54, 7.54, 1.5], [5.07, 5.72, 3.0], [6.71, 3.74, 2.48], [8.89, 5.89, 8.8], [3.55, 1.67, 1.34], [8.02, 0.6, 9.14], [7.24, 7.15, 7.46], [1.14, 8.64, 8.45], [2.31, 6.98, 4.11], [2.55, 6.3, 8.37], [6.4, 8.9, 2.38], [0.34, 5.92, 0.95], [4.76, 8.19, 0.32], [0.33, 2.43, 3.61], [3.96, 1.3, 7.07], [0.4, 1.21, 1.18], [1.45, 9.4, 4.24]], "Si": [[5.5, 1.01, 7.16], [7.76, 6.21, 6.26], [2.58, 7.89, 8.16], [2.66, 6.65, 5.68], [10.57, 4.74, 0.47], [9.74, 7.95, 4.83], [11.12, 7.85, 9.16], [5.3, 5.46, 4.63], [7.99, 1.88, 8.13], [0.89, 7.37, 0.57], [3.38, 8.55, 10.87], [7.78, 1.02, 5.38], [7.99, 6.48, 0.42], [10.81, 2.18, 2.17], [7.96, 8.74, 2.45], [3.71, 1.96, 2.91], [6.9, 10.59, 9.25], [5.71, 4.8, 1.77], [3.77, 2.84, 0.13], [9.32, 11.2, 3.08], [6.32, 2.91, 3.8], [9.24, 4.61, 7.93], [1.1, 5.39, 7.88], [0.23, 10.26, 4.98], [1.15, 7.94, 3.56], [1.8, 2.47, 4.26], [1.21, 3.22, 9.83], [8.2, 7.54, 8.76]]}}, "density": {"method": "The volume that VASP's r²SCAN+rVV10 gave after the learned potential's quench.", "known_error": "It was 4% from the measured density (root mean square) in 45 oxide glasses and dense films.", "g_per_cm3": 2.27}, "thermal_conductivity": {"method": "Calculated by the harmonic theory of Allen and Feldman, in r²SCAN+rVV10 without spin, by our plane-wave PAW DFT code. That relaxed the cell's atoms again at its volume, to 0.003 eV/Å, and found its force constants by perturbation theory, at 500 eV and Γ. They were interpolated to 4×4×4 wavevectors, with the long-ranged forces of the Born charges. A mode's diffusivity sums its couplings to the others by the heat flux, and we gave that sum's delta function a Gaussian's standard deviation of 1.5 meV, which is four spacings of the lower half of the modes. The modes have Bose–Einstein statistics, and the structure is frozen at every temperature. Anharmonicity, the long free paths of sound waves, any electrons' heat and a film's interfaces are left out.", "known_error": "It usually reads low, and it failed its check on films. For about 55 bulk oxide glasses at room temperature, it gave a median 0.8 of the measured value, and 0.65 to 1.1 for eight in ten. About a quarter of those were measured as diffusivities, which we multiplied by our own heat capacities. For 19 oxide and nitride films the median was 0.8 too, but that range was 0.5 to 1.6, and it predicted the changes between one laboratory's films no better than assuming none. In–Zn and In–Ga–Zn oxides read 0.45 to 0.75, and no oxide of Hf or Zr could be checked. Other temperatures are nearly unchecked, and the cold values can be much lower still, as Si₃N₄'s was at 100 K.", "at_300_k_w_per_m_k": 0.794, "along_x_y_and_z_at_300_k_w_per_m_k": [0.79, 0.77, 0.824], "by_temperature_w_per_m_k": {"100 K": 0.398, "150 K": 0.551, "200 K": 0.658, "250 K": 0.736, "300 K": 0.794, "400 K": 0.875, "500 K": 0.925, "600 K": 0.958}}, "dielectric_response": {"method": "Perturbation theory in r²SCAN+rVV10 by our DFT code, on a shifted 2×2×2 mesh, with the ions' part from the harmonic modes at Γ. One soft mode can dominate that part in a cell.", "known_error": "These weren't themselves checked against measurements. In 356 oxide cells both constants were a median 2% above those of a method in VASP, whose static constant erred by about 25% against measured oxides. That one was 1.6 to 1.8 times too high for five of nine films with much La or Zr, and only 0.4 to 0.6 of the four highest measured constants, those of Nb₂O₅, SrTa₂O₆, LaLuO₃ and a bismuth borate.", "electronic_dielectric_constant": 2.23, "static_dielectric_constant": 4.9, "mean_born_charges_e": {"Ca": 2.29, "Li": 1.03, "O": -1.61, "Si": 3.09}}, "run_times": ["r²SCAN+rVV10 relaxation, perturbation theory with a field and Allen–Feldman sums in our DFT code (99 atoms): 510 s on 16 vCPUs (AMD EPYC)."]}